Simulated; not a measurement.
{"formula": "Ca5Pt3", "space_group": "I4/mcm", "property": "surface energy and work function", "of": {"face": "(1 1 0)", "termination": "half a plane of Ca2Pt2, with 2 Ca at 1.66 Å beneath it as cut"}, "method": {"name": "r²SCAN on a slab", "program": "dft", "known_error": "In our r²SCAN tests, work functions were 0.2 eV too low on average and up to 0.7 (37 faces of 16 crystals), and five elements' mean surface energies within 21% of measurement; compounds' are untested."}, "notes": ["The surface stress is rough: in our test on one face of a metal, it went from 0.8 to 1.9 N/m with the mesh and the thickness.", "The cut leaves half of one plane on each side, and a face that ends in a whole plane can have very different values.", "The cut breaks 25.0 Ca–Ca (2.98 to 3.74 Å) and 25.0 Ca–Pt (2.91 to 3.45 Å) bonds per nm², for the two new faces together.", "The slab is bare and stoichiometric. A learned potential (PET-OMat) chose its cut and starting positions, from which r²SCAN relaxed it, with its middle held. A reconstruction may have been missed, and no other thickness was tried.", "The values leave out spin–orbit coupling."], "caution": "The crystal's structure or ground state is in some doubt; see the notes after the results.", "structure": {"cell": {"a": 11.405, "c": 5.957}, "sites": [["Ca", "4b", 0, 0.5, 0.25], ["Ca", "16k", 0.0833, 0.2107, 0], ["Pt", "4a", 0, 0, 0.25], ["Pt", "8h", 0.1553, 0.6553, 0]], "relaxed_in": "r²SCAN", "starting_structure": "a calculated one from the Materials Project", "slab": {"atoms": 32, "thickness_A": 16.1, "surface_cell": {"a": 5.96, "b": 8.6, "gamma": 69.7}}}, "values": {"surface_energy_J_per_m2": 0.87, "work_function_eV": 2.9, "tensile_surface_stress_averaged_over_directions_N_per_m": 1.0, "outer_atoms_move_out_from_slab_middle_A": {"Ca": -0.04, "Pt": -0.43}}, "ground_state": {"method": "r²SCAN", "program": "dft", "energy_above_hull_meV_per_atom": 33, "magnetic_order": "none"}, "notes_on_the_results": {"notes": ["Another cut of this face gives 0.9 J/m², as the mean of its two sides.", "Another cut of this face gives 0.91 J/m², as the mean of its two sides.", "The remaining notes are on the crystal's structure and ground state.", "Another structure of this formula, one built by analogy with a form of Ca₅Zn₃, in space group I4/mcm too but with its atoms arranged differently, lies 26 meV per atom below the crystal."]}, "run_times": {"this_property": ["The learned potential PET-OMat, first guess at the structure, which DFT may not use (16 atoms): 10 s on 4 vCPUs (Intel Xeon).", "The learned potential PET-OMat, screening and relaxations of candidate slabs, 3 runs (at most 112 atoms): from 78 s (1 face) to 6.8 min (12 faces) on 16 vCPUs (AMD EPYC), summing to 9.8 min.", "r²SCAN relaxation in a fixed cell, 6 runs (cell with vacuum): from 40 s (32 atoms, 28 k-points, 4 steps) to 4.0 min (64 atoms, 20 k-points, 6 steps) on 16 vCPUs (AMD EPYC), summing to 11 min.", "r²SCAN single point, 11 runs: from 53 s (32 atoms, 50 k-points, cell with vacuum) to 2.8 min (64 atoms, 35 k-points, cell with vacuum) on 16 vCPUs (AMD EPYC), summing to 16 min.", "Together these used 9.9 vCPU-hours.", "These runs were for 6 cuts of its faces together."]}}